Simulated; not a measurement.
{"formula": "CdSb2", "space_group": "Pna2_1", "property": "surface energy and band edges", "of": {"face": "(1 0 0)", "termination": "CdSb, with 2 Sb at 1.62 Å beneath it as cut"}, "method": {"name": "r²SCAN+rVV10 on a slab, with HSE06 for the band edges that are marked so", "program": "dft", "known_error": "In our tests on ten faces, ionisation energies were on average 0.4 eV off in HSE06 and 0.8 in r²SCAN, and up to 1.1 and 1.7 too low (MgO), and seven faces' affinities 0.3 and 0.4 eV off on average, and up to 0.9 and 1.2; the surface energy is untested."}, "notes": ["The cut breaks 5.3 Cd–Sb (2.80 Å) bonds per nm², for the two new faces together.", "The slab is bare and stoichiometric. A learned potential (PET-OMat) chose its cut and starting positions, from which r²SCAN+rVV10 relaxed it, with its middle held. A reconstruction may have been missed.", "The values leave out spin–orbit coupling.", "The remaining notes are on the crystal's structure and ground state.", "Without spin–orbit coupling, a narrow gap in r²SCAN+rVV10 of a compound of Sb, Te, Hg or Tl can be too wide as well as too narrow."], "structure": {"cell": {"a": 11.131, "b": 6.187, "c": 6.156}, "sites": [["Cd", "4a", 0.1482, 0.1068, 0], ["Sb", "4a", 0.0036, 0.7591, 0.1597], ["Sb", "4a", 0.142, 0.423, 0.3297]], "relaxed_in": "r²SCAN+rVV10", "starting_structure": "a guess, made by putting other elements into another crystal's structure, and relaxing or resizing it with learned potentials", "slab": {"atoms": 24, "thickness_A": 22.3, "surface_cell": {"a": 6.19, "b": 6.16, "gamma": 90.0}}}, "values": {"surface_energy_J_per_m2": 0.36, "ionisation_energy_eV": 4.62, "electron_affinity_eV": 3.7, "ionisation_energy_hse06_eV": 4.73, "electron_affinity_hse06_eV": 3.49, "gap_at_face_eV": 0.92, "tensile_surface_stress_averaged_over_directions_N_per_m": 0.0, "outer_atoms_move_out_from_slab_middle_A": {"Sb": 0.24, "Cd": -0.53}}, "ground_state": {"method": "r²SCAN+rVV10", "program": "dft", "energy_above_hull_meV_per_atom": 38, "magnetic_order": "none"}, "notes_on_the_results": {"notes": ["The remaining notes are on the crystal's structure and ground state.", "Another structure of this formula, one built by analogy with a form of CdAs₂, in space group I4_122, lies 18 meV per atom below the crystal."]}, "run_times": {"this_property": ["The learned potential PET-OMat, first guess at the structure, which DFT may not use (12 atoms): 8 s on 4 vCPUs (AMD EPYC).", "The learned potential PET-OMat, screening and relaxations of candidate slabs, 3 runs (at most 128 atoms): from 81 s (1 face) to 7.0 min (13 faces) on 16 vCPUs (AMD EPYC), summing to 9.9 min.", "r²SCAN+rVV10 relaxation in a fixed cell, 10 runs (cell with vacuum): from 14 s (12 atoms, 16 k-points, 4 steps) to 63 s (36 atoms, 8 k-points, 7 steps) on 16 vCPUs (AMD EPYC), summing to 7.2 min.", "r²SCAN+rVV10 single point, 8 runs: from 18 s (12 atoms, 90 k-points) to 51 s (24 atoms, 6 k-points, cell with vacuum) on 4 vCPUs (AMD EPYC), summing to 4.0 min.", "r²SCAN+rVV10 single point, 10 runs (cell with vacuum): from 17 s (24 atoms, 6 k-points) to 52 s (36 atoms, 15 k-points) on 16 vCPUs (AMD EPYC), summing to 5.4 min.", "r²SCAN+rVV10 single point with band energies, 5 runs (cell with vacuum): from 55 s (24 atoms, 25 k-points, bands at 20 k-points) to 2.4 min (36 atoms, 15 k-points, bands at 17 k-points) on 16 vCPUs (AMD EPYC), summing to 7.3 min.", "r²SCAN+rVV10 single point with band energies, 2 runs (12 atoms, bands at 1 k-point): 25 s (54 k-points) and 27 s (75 k-points) on 4 vCPUs (AMD EPYC).", "HSE06 single point with band energies (12 atoms, 54 k-points, bands at 6 k-points): 44 s on 32 vCPUs (AMD EPYC).", "HSE06 single point, 5 runs (cell with vacuum): from 29 s (12 atoms, 9 k-points) to 2.7 min (24 atoms, 6 k-points) on 16 vCPUs, summing to 8.5 min.", "Together these used 11 vCPU-hours.", "These runs were for 5 cuts of its faces together."]}}